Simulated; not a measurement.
{"material": "amorphous SiO₂/largely crystalline HfO₂ with an oxide layer of 75% Mo and 25% Pa", "family": "dipole layers between amorphous silica and largely crystalline hafnia", "design": {"dopant": "Pa", "codopant": "Mo", "share": 75}, "added_cations_1e14_per_cm2": {"Mo": 5.44, "Pa": 1.81}, "method": "Learned potentials made this structure. NEP89 quenched the two films, and PET-MAD relaxed them, and then, with every mass set to 25 u, melted the middle of the stack at 5000 K, held it at 3200 K for 4.5 ps, cooled it to 1400 K in 9 ps and then to 100 K, and relaxed it. r²SCAN at 500 eV (PAW, Γ point, dipole correction) then relaxed it for up to 12 steps, towards 0.12 eV/Å. Atoms tagged 0 stayed where the potentials put them, and those tagged 2 moved as one body. The undoped stacks' and crystalline oxides' values were calculated beforehand in the DFT code, with the same PAW files. A threshold shift is the vacuum step of a blank, which is the same stack with a layer of HfO₂, less this stack's.", "check_against_measurements": "This method missed its check: for six elements, differences between mean shifts were 0.32 V off, where 0.25 was allowed and predicting no change gives 0.44. That supports a large change's direction, and not its size. The other quantities are unchecked. No measured shift was compared for Mo. No measured shift was compared for Pa.", "limits": "There is no silicon channel, gate metal or fixed charge, and the layer was put at the interface by hand. The potentials have no explicit long-range electrostatics. PET-MAD's energies favour large dipoles more than r²SCAN's do, so it probably exaggerates differences between layers. The slab's free faces can set its gap. The melt's height is fixed by an assumed volume for each oxide, which the added thickness mostly repeats.", "note": "This is one small glass. Its step scatters from glass to glass by 0.6 to 1.2 V, depending on the layer, so only the mean of many is a prediction. A state's shares are as the DFT code divides it among the atoms, and another division would give other shares.", "zero_of_the_shifts": "The blank only adds HfO₂ to HfO₂, which should shift nothing, yet its vacuum step lies 0.26 ± 0.05 V from that of the stack with no layer, for an unknown cause. So the zero of these shifts is unsure by about that much, and those from the blank were mostly more negative than the measured ones. This layer's mean shift is negative from the blank and positive from the stack with no layer, so the calculation doesn't show which way it moves a threshold.", "threshold_shift_of_all_cells_V": {"mean": -0.238, "standard_error": 0.08, "cells": 124, "mean_from_the_stack_with_no_layer": 0.026}, "r2SCAN": {"vacuum_step_hafnia_less_silica_eV": -1.022, "slab_gap_eV": 2.462, "highest_filled_state_shares": {"O": 0.92, "Si": 0.0, "Hf": 0.07, "Mo": 0.01, "Pa": 0.0}, "lowest_empty_state_shares": {"O": 0.36, "Si": 0.0, "Hf": 0.04, "Mo": 0.59, "Pa": 0.01}, "threshold_shift_V": -0.033, "largest_force_left_eV_per_angstrom": 0.097, "dopants": {"Mo": {"effective_coordination_number": 3.75, "oxygen_bond_angstrom": 1.768, "share_of_its_oxygens_on_Si": 0.09, "share_of_its_oxygens_on_Hf": 0.48}, "Pa": {"effective_coordination_number": 3.42, "oxygen_bond_angstrom": 2.033, "share_of_its_oxygens_on_Si": 0.0, "share_of_its_oxygens_on_Hf": 0.57}}, "Si_O_Si_bridges": 48, "oxygens_on_one_Si": 1, "O_O_bonds": 0}, "structure_from_the_learned_potentials": {"cell_angstrom": [10.5, 10.5, 31.0], "elements": "O Si O O O Si Si Si Si O O Si O O Si O O Si O O O Si O O O O O Si Si Si O O O O O Si O Si O Si O O O Si Si O O O Si Si O O Si O Si O O O O O O Si O O Si O O O O O O Si Hf O O Hf O Hf O Hf O O Hf O Hf O O O O O Hf Hf Hf O O Hf O O O Hf O Hf O Hf O O O O Hf Hf Hf Hf O Hf O O O Hf O O O O O Hf O Hf O O O O Hf O O O O Hf O O O O O Hf O O Mo O Mo O O Mo Pa O O O O O O Mo O O O O O Mo O O O Pa O O O O Mo O O", "tags": "0001011010000111101011011110001101000101110000011001111010000110010101112222112111222211111122212211222211112211122221122121221111122111212222111111111111111111111111111111111", "positions_angstrom": [[9.705, 2.914, 5.494], [5.353, 4.503, 6.905], [2.316, 9.972, 6.019], [6.328, 3.816, 11.015], [0.91, 6.389, 7.835], [9.23, 6.297, 11.99], [5.246, 10.231, 11.899], [0.956, 6.766, 6.236], [1.603, 7.17, 11.841], [6.154, 0.969, 8.101], [7.594, 1.298, 5.932], [10.492, 2.656, 8.645], [0.578, 3.699, 7.549], [7.65, 8.642, 10.466], [3.928, 2.038, 11.385], [1.543, 7.296, 10.22], [2.07, 9.963, 10.406], [9.18, 1.547, 6.271], [5.348, 10.051, 10.278], [6.654, 5.392, 6.526], [1.055, 3.866, 11.934], [2.317, 10.112, 12.022], [1.204, 1.643, 9.023], [2.65, 1.274, 12.0], [0.658, 0.146, 12.704], [5.267, 1.37, 12.122], [9.023, 4.665, 12.198], [7.882, 5.614, 7.531], [3.874, 9.891, 6.556], [2.011, 6.292, 9.021], [0.218, 6.601, 12.43], [6.38, 6.298, 10.142], [5.508, 2.968, 6.388], [2.69, 5.977, 12.126], [10.183, 0.298, 5.921], [0.75, 9.684, 6.484], [4.953, 0.424, 5.853], [7.712, 7.182, 9.78], [9.308, 1.839, 7.87], [2.405, 4.568, 11.359], [10.068, 0.147, 10.266], [3.667, 3.611, 11.576], [0.666, 5.363, 5.412], [6.073, 1.426, 6.535], [3.725, 6.947, 6.718], [9.153, 5.271, 6.687], [5.13, 4.514, 8.526], [2.202, 4.856, 9.758], [10.03, 3.542, 11.533], [10.303, 4.247, 6.228], [4.221, 5.457, 6.261], [9.929, 3.441, 9.93], [0.977, 0.086, 9.42], [8.702, 10.117, 12.428], [6.316, 4.723, 9.66], [3.804, 10.355, 8.12], [7.742, 2.958, 14.068], [2.442, 7.147, 5.782], [4.506, 8.368, 6.481], [0.769, 9.697, 8.118], [0.193, 8.203, 6.019], [7.759, 8.836, 12.086], [6.338, 9.325, 12.66], [7.91, 7.113, 8.182], [4.909, 0.551, 9.07], [1.836, 8.568, 12.578], [7.689, 4.542, 8.752], [4.198, 1.816, 9.793], [3.37, 6.848, 8.314], [3.862, 9.687, 12.504], [9.044, 6.486, 10.397], [9.83, 0.552, 11.787], [0.916, 6.558, 25.149], [0.908, 2.556, 23.581], [0.916, 5.081, 23.765], [4.414, 1.304, 25.161], [10.244, 3.677, 15.922], [1.102, 7.04, 18.412], [2.666, 5.407, 25.581], [0.908, 2.742, 21.425], [4.331, 0.37, 21.38], [2.633, 7.855, 17.503], [6.163, 3.967, 24.055], [6.166, 0.156, 25.588], [0.912, 1.301, 25.161], [7.912, 10.334, 23.767], [7.016, 8.536, 19.299], [2.757, 3.443, 21.801], [2.528, 8.767, 21.983], [8.104, 2.305, 17.175], [0.748, 3.959, 17.7], [4.475, 2.258, 21.253], [7.914, 6.557, 25.152], [4.41, 7.805, 23.574], [0.914, 10.336, 23.76], [9.462, 5.286, 20.194], [2.663, 2.598, 25.535], [7.909, 2.557, 23.575], [9.53, 2.1, 12.08], [0.143, 10.482, 20.187], [6.166, 7.847, 25.529], [7.913, 1.306, 25.159], [4.415, 10.332, 23.772], [2.664, 3.966, 24.059], [9.487, 1.41, 21.078], [3.635, 1.609, 19.25], [6.489, 1.601, 20.455], [9.161, 7.433, 19.526], [6.164, 9.219, 24.057], [9.663, 9.222, 24.045], [6.538, 2.449, 18.59], [5.637, 5.377, 20.361], [5.099, 8.541, 16.571], [4.414, 6.552, 25.156], [2.658, 7.85, 25.526], [9.656, 2.602, 25.537], [7.91, 7.807, 23.566], [0.824, 7.648, 21.504], [7.551, 8.733, 16.876], [9.665, 5.412, 25.579], [4.413, 5.081, 23.766], [1.573, 0.985, 21.007], [9.664, 7.852, 25.516], [4.398, 8.82, 21.295], [4.41, 2.553, 23.576], [2.662, 9.218, 24.051], [9.102, 10.249, 18.722], [1.027, 8.669, 19.736], [9.759, 9.148, 21.714], [10.074, 5.503, 18.171], [8.005, 7.877, 21.365], [9.665, 0.158, 25.577], [6.164, 5.406, 25.58], [7.937, 3.687, 19.662], [9.605, 6.583, 21.847], [7.92, 2.608, 21.418], [2.659, 0.155, 25.58], [4.483, 6.81, 20.88], [7.913, 5.084, 23.764], [0.916, 7.806, 23.563], [6.161, 2.598, 25.53], [9.662, 3.969, 24.06], [6.066, 3.761, 21.912], [0.422, 3.443, 19.572], [0.054, 10.202, 14.577], [1.623, 9.914, 15.325], [2.698, 1.208, 17.84], [9.623, 3.907, 21.864], [4.446, 9.117, 19.233], [6.449, 3.888, 12.977], [3.106, 7.978, 15.491], [7.46, 6.031, 20.786], [6.324, 8.906, 21.949], [8.273, 7.421, 12.69], [5.046, 3.522, 13.834], [6.609, 5.515, 13.315], [6.157, 0.46, 17.933], [8.492, 3.302, 15.756], [5.538, 5.896, 18.4], [5.511, 3.089, 16.972], [1.642, 6.958, 15.041], [7.742, 4.768, 16.107], [4.985, 3.608, 19.523], [5.752, 9.248, 18.054], [3.587, 0.112, 16.872], [1.03, 6.087, 20.275], [9.744, 1.102, 15.196], [4.34, 4.766, 17.155], [1.088, 0.625, 18.344], [9.57, 8.852, 14.758], [2.191, 5.297, 17.839], [4.211, 6.038, 15.597], [8.781, 8.629, 18.101], [2.427, 2.825, 16.997], [10.246, 8.109, 17.247]]}, "structure_after_r2SCAN": {"cell_angstrom": [10.5, 10.5, 31.0], "elements": "O Si O O O Si Si Si Si O O Si O O Si O O Si O O O Si O O O O O Si Si Si O O O O O Si O Si O Si O O O Si Si O O O Si Si O O Si O Si O O O O O O Si O O Si O O O O O O Si Hf O O Hf O Hf O Hf O O Hf O Hf O O O O O Hf Hf Hf O O Hf O O O Hf O Hf O Hf O O O O Hf Hf Hf Hf O Hf O O O Hf O O O O O Hf O Hf O O O O Hf O O O O Hf O O O O O Hf O O Mo O Mo O O Mo Pa O O O O O O Mo O O O O O Mo O O O Pa O O O O Mo O O", "tags": "0001011010000111101011011110001101000101110000011001111010000110010101112222112111222211111122212211222211112211122221122121221111122111212222111111111111111111111111111111111", "positions_angstrom": [[9.705, 2.914, 5.494], [5.353, 4.503, 6.905], [2.316, 9.972, 6.019], [6.366, 3.81, 11.026], [0.91, 6.389, 7.835], [9.234, 6.268, 11.992], [5.27, 10.23, 11.884], [0.956, 6.766, 6.236], [1.608, 7.159, 11.844], [6.154, 0.969, 8.101], [7.594, 1.298, 5.932], [10.492, 2.656, 8.645], [0.578, 3.699, 7.549], [7.685, 8.633, 10.464], [3.956, 2.045, 11.377], [1.536, 7.287, 10.222], [2.106, 9.965, 10.388], [9.18, 1.547, 6.271], [5.362, 10.045, 10.264], [6.654, 5.392, 6.526], [1.075, 3.841, 11.921], [2.352, 10.108, 12.006], [1.204, 1.643, 9.023], [2.689, 1.269, 11.988], [0.724, 0.131, 12.71], [5.297, 1.366, 12.099], [9.052, 4.634, 12.209], [7.882, 5.614, 7.531], [3.874, 9.891, 6.556], [2.011, 6.292, 9.021], [0.216, 6.609, 12.433], [6.388, 6.291, 10.148], [5.508, 2.968, 6.388], [2.692, 5.965, 12.113], [10.183, 0.298, 5.921], [0.75, 9.684, 6.484], [4.953, 0.424, 5.853], [7.725, 7.168, 9.782], [9.308, 1.839, 7.87], [2.416, 4.558, 11.347], [10.095, 0.119, 10.284], [3.688, 3.617, 11.57], [0.666, 5.363, 5.412], [6.073, 1.426, 6.535], [3.725, 6.947, 6.718], [9.153, 5.271, 6.687], [5.13, 4.514, 8.526], [2.204, 4.851, 9.748], [10.049, 3.511, 11.535], [10.303, 4.247, 6.228], [4.221, 5.457, 6.261], [9.926, 3.429, 9.933], [0.992, 0.082, 9.421], [8.803, 10.031, 12.464], [6.321, 4.713, 9.668], [3.804, 10.355, 8.12], [7.804, 2.85, 14.066], [2.442, 7.147, 5.782], [4.506, 8.368, 6.481], [0.769, 9.697, 8.118], [0.193, 8.203, 6.019], [7.793, 8.809, 12.082], [6.391, 9.362, 12.64], [7.91, 7.113, 8.182], [4.909, 0.551, 9.07], [1.859, 8.564, 12.558], [7.689, 4.542, 8.752], [4.215, 1.825, 9.785], [3.37, 6.848, 8.314], [3.892, 9.676, 12.493], [9.049, 6.451, 10.398], [9.887, 0.519, 11.811], [1.098, 6.433, 25.167], [1.09, 2.431, 23.599], [1.098, 4.956, 23.783], [4.596, 1.179, 25.179], [10.422, 3.377, 15.931], [1.172, 6.93, 18.414], [2.847, 5.282, 25.599], [1.074, 2.622, 21.446], [4.521, 0.253, 21.402], [2.726, 7.77, 17.518], [6.345, 3.842, 24.073], [6.348, 0.031, 25.606], [1.094, 1.176, 25.179], [8.094, 10.21, 23.785], [7.178, 8.434, 19.286], [2.922, 3.329, 21.818], [2.709, 8.649, 21.995], [8.225, 2.148, 17.2], [0.874, 3.815, 17.718], [4.633, 2.139, 21.28], [8.096, 6.432, 25.17], [4.592, 7.68, 23.592], [1.096, 10.211, 23.778], [9.598, 5.17, 20.207], [2.844, 2.473, 25.553], [8.091, 2.432, 23.593], [9.566, 2.065, 12.085], [0.324, 10.354, 20.225], [6.348, 7.722, 25.547], [8.095, 1.181, 25.177], [4.597, 10.207, 23.79], [2.846, 3.841, 24.077], [9.674, 1.282, 21.14], [3.85, 1.418, 19.239], [6.651, 1.504, 20.473], [9.334, 7.321, 19.511], [6.346, 9.094, 24.075], [9.845, 9.097, 24.063], [6.672, 2.346, 18.6], [5.814, 5.257, 20.406], [5.26, 8.399, 16.629], [4.596, 6.427, 25.174], [2.84, 7.725, 25.544], [9.838, 2.477, 25.555], [8.092, 7.682, 23.584], [1.021, 7.506, 21.522], [7.716, 8.794, 16.878], [9.847, 5.287, 25.597], [4.595, 4.956, 23.784], [1.763, 0.882, 21.003], [9.846, 7.728, 25.534], [4.584, 8.705, 21.323], [4.592, 2.428, 23.594], [2.844, 9.093, 24.069], [9.28, 10.178, 18.788], [1.196, 8.541, 19.764], [9.954, 9.026, 21.742], [10.194, 5.35, 18.165], [8.203, 7.767, 21.392], [9.847, 0.033, 25.595], [6.346, 5.281, 25.598], [8.091, 3.57, 19.678], [9.78, 6.468, 21.859], [8.099, 2.475, 21.437], [2.841, 0.03, 25.598], [4.67, 6.689, 20.921], [8.095, 4.96, 23.782], [1.098, 7.682, 23.581], [6.343, 2.473, 25.548], [9.844, 3.844, 24.078], [6.244, 3.643, 21.928], [0.583, 3.306, 19.588], [0.09, 9.991, 14.54], [1.636, 9.814, 15.36], [2.877, 1.07, 17.84], [9.784, 3.797, 21.873], [4.595, 8.988, 19.259], [6.523, 3.81, 13.003], [3.236, 7.95, 15.56], [7.627, 5.937, 20.8], [6.516, 8.79, 21.96], [8.24, 7.369, 12.674], [5.098, 3.425, 13.805], [6.683, 5.423, 13.409], [6.238, 0.384, 17.962], [8.652, 3.087, 15.751], [5.701, 5.774, 18.451], [5.677, 3.076, 17.0], [1.788, 6.949, 15.036], [8.028, 4.603, 16.103], [5.092, 3.507, 19.546], [5.899, 9.153, 18.082], [3.717, -0.026, 16.813], [1.172, 5.957, 20.269], [9.662, 0.82, 15.163], [4.428, 4.672, 17.269], [1.271, 0.516, 18.362], [9.705, 8.573, 14.682], [2.276, 5.197, 17.836], [4.283, 5.964, 15.746], [8.914, 8.581, 18.12], [2.625, 2.735, 17.08], [10.354, 8.034, 17.24]]}, "run_times": ["melt and quench of 2 cells with the learned potential PET-MAD, 64 runs (175 atoms): 2,319 to 5,600 s each on 4 vCPUs (AMD EPYC, Intel Xeon).", "r²SCAN relaxation, 127 runs (175 atoms): 278 to 2,631 s each on 16 vCPUs (AMD EPYC, Intel Xeon).", "HSE06 single point, 4 runs (175 atoms): 526 to 1,227 s each on 16 vCPUs (AMD EPYC, Intel Xeon)."]}